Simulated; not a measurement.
{"formula": "YFe2", "space_group": "Fd-3m", "property": "relaxed structure and ground state", "method": {"name": "PBEsol", "program": "VASP 6.6.1", "in_general": "The crystal is relaxed with density functional theory in VASP, a plane-wave PAW code, using PBEsol, a GGA functional, with spin. DFT starts from a learned potential's guess (PET-MAD or PET-OMat) where that lies near the starting structure, and from the starting structure too where the guess goes far. A few collinear magnetic orders are tried wherever a moment survives, and the relaxation keeps the starting symmetry unless such an order lowers it. All this is at 0 K, for perfectly ordered crystals, without zero-point energy, spin–orbit coupling, a Hubbard U or long-range dispersion forces. VASP gives the energies, forces and stresses, and our own optimiser moves the atoms and the cell, with the stress corrected for the finite cutoff."}, "structure": {"origin_choice": 2, "cell": {"a": 7.12}, "sites": [["Y", "8a", 0.125, 0.125, 0.125], ["Fe", "16d", 0.5, 0.5, 0.5]], "relaxed_in": "PBEsol", "starting_structure": "a calculated one from the Materials Project", "before_relaxation": {"space_group": "Fd-3m", "origin_choice": 2, "cell": {"a": 7.349}, "sites": [["Y", "8a", 0.125, 0.125, 0.125], ["Fe", "16d", 0.5, 0.5, 0.5]]}}, "values": {"volume_Å3_per_atom": 15.04, "density_g_per_cm3": 7.38, "formation_energy_eV_per_atom": -0.057, "band_gap_eV": 0.0, "magnetic_order": "ferromagnetic", "net_spin_moment_μB_per_formula_unit": 2.8, "largest_atomic_spin_moment_μB": 1.69}, "notes_on_the_results": {"notes": ["Relaxed YFe₂: space group Fd-3m, 6 atoms in the primitive cell, 15.04 Å³ per atom, 7.38 g/cm³", "Neighbours: Y has 12 Fe at 2.95 Å and 4 Y at 3.08 Å. Fe has 6 Fe at 2.52 Å and 6 Y at 2.95 Å [icosahedron].", "Formation energy: −0.057 eV per atom, from hcp Y (space group P6_3/mmc) and hcp Fe (space group P6_3/mmc, antiferromagnetic in PBEsol, unlike the real metal; PBEsol puts this form 36 meV per atom lower than bcc Fe).", "Magnetism: ferromagnetic, with a net moment of 2.80 μB per formula unit (μ₀M = 0.724 T). The moments within atomic spheres, whose radii are about 0.4 of each atom's shortest bond and so grow with it, are Y −0.26, Fe 1.69 μB. The opposed moments on Y are too small to count in the order's name, and over 0.5 μB they would make it ferrimagnetic.", "This is the lowest state found from 11 collinear starts. On the structure relaxed from parallel spins, rougher runs with fewer k-points give the states these energies in meV per Fe, by the share of Fe–Fe pairs that are opposed: parallel, 0; 1/4 at 2.52 Å and half at 4.36 Å, +87; 1/3 at 2.52 Å and 2/3 at 4.36 Å, +106; 2/3 at 2.52 Å and 2/3 at 4.36 Å (1.2 μB on Fe), +151. With each relaxed and with the full k-points, the best other state lies 82 meV per Fe higher. The list leaves out further states, from +178 up.", "Band gap (PBEsol): none, so it is a metal. The density of states at the Fermi level, averaged over about 0.1 eV, is 0.89 per eV per atom. Its spin polarisation is 16%, in favour of the majority spin."]}, "run_times": {"this_calculation": ["VASP, PBEsol single point, 16 runs: from 20 s (6 atoms, 7×7×7 k-mesh, light settings) to 7.3 min (12 atoms, 256 k-points, spin-polarised) on 16 vCPUs, summing to 31 min.", "The learned potential PET-OMat, finite-difference Hessian to precondition DFT's relaxation, 2 runs: 9 s (6 atoms) and 9 s (12 atoms) on 4 vCPUs (AMD EPYC).", "VASP, PBEsol relaxation, 2 runs (spin-polarised): 4.0 min (6 atoms, 6×6×6 k-mesh, 4 steps) and 19 min (12 atoms, 108 k-points, 8 steps) on 16 vCPUs (AMD EPYC).", "VASP, PBEsol single point with band energies (6 atoms, 8×8×8 k-mesh, bands at 68 k-points, spin-polarised): 2.6 min on 16 vCPUs (AMD EPYC).", "Together these used 15 vCPU-hours."]}}